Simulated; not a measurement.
{"formula": "FePd7", "space_group": "Fm-3m", "property": "surface energy and work function", "of": {"face": "(1 1 0)", "terminations": ["FePd3, with 4 Pd at 1.37 Å beneath it as cut", "4 Pd, with FePd3 at 1.37 Å beneath it as cut"]}, "method": {"name": "r²SCAN on a slab", "program": "dft", "known_error": "In our r²SCAN tests on four faces of Fe and Ni, work functions were 0.25 to 1.0 eV too low, and Fe's mean surface energy matched measurement; other magnets' are untested."}, "notes": ["The slab was started in the crystal's magnetic order, and no other was tried at the face.", "The surface stress is rough: in our test on one face of a metal, it went from 0.8 to 1.9 N/m with the mesh and the thickness.", "The moments are sizes, for each element's outermost atoms, however deep those lie. Each is within a sphere whose radius is about 0.4 of its atom's shortest bond, so a change in that bond at the face changes the value by that alone.", "The cut breaks 42.1 Pd–Pd (2.75 Å) and 14.0 Fe–Pd (2.75 Å) bonds per nm², for the two new faces together.", "The slab's two sides differ, so its energy and stress are their means, and any pair of numbers is in the order of the terminations.", "The slab is bare and stoichiometric. A learned potential (PET-OMat) chose its cut and starting positions, from which r²SCAN relaxed it, with its middle held. A reconstruction may have been missed, and no other thickness was tried.", "The remaining notes are on the crystal's structure and ground state.", "r²SCAN puts the magnetic metals Cr, Fe and Co too low in energy beside many of their compounds, so one that has been made can seem unstable, most of all where that element is among its competing phases.", "r²SCAN can give a metal moments that are too large, or that the real one lacks, and can choose the wrong order."], "caution": "The crystal's structure or ground state is in some doubt; see the notes after the results.", "values": {"mean_surface_energy_J_per_m2": 1.77, "work_function_eV": [4.54, 4.61], "mean_tensile_surface_stress_averaged_over_directions_N_per_m": 1.2, "outer_atoms_move_out_from_slab_middle_A": [{"Fe": -0.27, "Pd": {"least": -0.22, "greatest": 0.0}}, {"Pd": -0.08}], "moment_within_spheres_of_topmost_atoms_μB": [{"Fe": 3.56, "Pd": 0.33}, {"Fe": 3.61, "Pd": 0.37}], "their_moment_within_spheres_in_the_crystal_μB": [{"Fe": 3.62, "Pd": 0.36}, {"Fe": 3.62, "Pd": 0.38}]}, "structure": {"cell": {"a": 7.773}, "sites": [["Fe", "4a", 0, 0, 0], ["Pd", "4b", 0.5, 0.5, 0.5], ["Pd", "24d", 0, 0.25, 0.25]], "relaxed_in": "r²SCAN", "starting_structure": "a calculated one from the Open Quantum Materials Database", "slab": {"atoms": 32, "thickness_A": 11.0, "surface_cell": {"a": 5.5, "b": 7.77, "gamma": 90.0}}}, "ground_state": {"method": "r²SCAN", "program": "dft", "energy_above_hull_meV_per_atom": 38, "magnetic_order": "ferromagnetic"}, "notes_on_the_results": {"notes": ["Another cut of this face gives 1.79 J/m².", "The remaining notes are on the crystal's structure and ground state.", "Another structure of this formula, one from Alexandria in space group I4/mmm, lies 35 meV per atom below the crystal."]}, "run_times": {"this_property": ["The learned potential PET-OMat, first guess at the structure, which DFT may not use (8 atoms): 11 s on 4 vCPUs (AMD EPYC).", "The learned potential PET-OMat, screening and relaxations of candidate slabs, 3 runs (at most 96 atoms): from 28 s (1 face) to 72 s (7 faces) on 16 vCPUs, summing to 2.2 min.", "r²SCAN relaxation in a fixed cell, 4 runs (spin-polarised, cell with vacuum, 4 steps): from 39 s (24 atoms, 49 k-points) to 2.6 min (32 atoms, 35 k-points) on 16 vCPUs (Intel Xeon), summing to 6.9 min.", "r²SCAN single point, 4 runs (spin-polarised, cell with vacuum): from 77 s (24 atoms, 100 k-points) to 3.6 min (32 atoms, 70 k-points) on 16 vCPUs (Intel Xeon), summing to 11 min.", "r²SCAN single point, 3 runs (8 atoms, spin-polarised): from 2.3 min (1,500 k-points) to 4.9 min (1,680 k-points) on 4 vCPUs (Intel Xeon), summing to 10 min.", "Together these used 5.9 vCPU-hours.", "These runs were for 4 cuts of its faces together."]}}